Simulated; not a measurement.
{"formula": "Ta3Sb(PO4)6", "space_group": "R3", "property": "band gap under pressure", "method": {"name": "r²SCAN, from cells of slightly less and more volume with the shape and atoms relaxed, at 0 K", "program": "dft", "known_error": "In our tests of r²SCAN on nine mostly stiff crystals without moments, the gap's dE/d ln V was on average 1.0 eV from the measured one and its dE/dP 7 meV per GPa, though a soft crystal's error per GPa can be many times that."}, "notes": ["The slopes leave out spin–orbit coupling, which can change them.", "The remaining notes are on the crystal's structure and ground state.", "The gap in r²SCAN is typically 20 to 30% too narrow, by our tests."], "caution": "Some of these results are doubtful; see the notes after them.", "values": {"gap_slope_with_pressure_meV_per_GPa": -10.0, "gap_slope_with_log_volume_eV": 0.55, "least_direct_gap_slope_with_log_volume_eV": 0.5, "hydrostatic_bulk_modulus_GPa": 55.0}, "structure": {"cell": {"a": 8.726, "c": 22.379}, "sites": [["Ta", "3a", 0, 0, 0], ["Ta", "3a", 0, 0, 0.2175], ["Ta", "3a", 0, 0, 0.4986], ["Sb", "3a", 0, 0, 0.7191], ["P", "9b", 0.0006, 0.7153, 0.6074], ["P", "9b", 0.0235, 0.2802, 0.1077], ["O", "9b", 0.0204, 0.8249, 0.5507], ["O", "9b", 0.0458, 0.1951, 0.1646], ["O", "9b", 0.0753, 0.2074, 0.0529], ["O", "9b", 0.075, 0.494, 0.4365], ["O", "9b", 0.1501, 0.6848, 0.9294], ["O", "9b", 0.164, 0.4785, 0.1138], ["O", "9b", 0.1738, 0.7316, 0.3259], ["O", "9b", 0.1825, 0.729, 0.619]], "relaxed_in": "r²SCAN", "starting_structure": "a calculated one from the Materials Project"}, "ground_state": {"method": "r²SCAN", "program": "dft", "energy_above_hull_meV_per_atom": 0, "band_gap_eV": 2.71, "band_gap_with_spin_orbit_eV": 2.63, "magnetic_order": "none"}, "notes_on_the_results": {"notes": ["With 2% less and more volume (steps of 0.02 in ln V), and the shape and atoms relaxed, the pressure changes by +1.13 and −1.07 GPa, which is a bulk modulus of 55.0 GPa. Each 1% of volume changes a by 0.25% and c by 0.50%.", "The r²SCAN gap changes by −11 meV when squeezed and by +11 meV when stretched, so dE/d ln V is 0.55 eV and dE/dP is −10.0 meV per GPa.", "The least direct gap changes by −9 meV when squeezed and by +11 meV when stretched, so its dE/d ln V is 0.50 eV and its dE/dP is −9.1 meV per GPa.", "A slope of under 1 eV in the volume is within the method's error, so even its sign is unsure."]}, "run_times": {"this_property": ["r²SCAN relaxation in a fixed cell, 5 runs (34 atoms, 98 k-points): from 29 s (4 steps) to 85 s (9 steps) on 16 vCPUs (AMD EPYC), summing to 4.5 min.", "r²SCAN single point with band energies, 3 runs (34 atoms, 25 k-points, bands at 30 k-points): 17 to 18 s each on 16 vCPUs (AMD EPYC), summing to 52 s.", "Together these used 85 vCPU-minutes."]}}